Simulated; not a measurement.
{"formula": "MnRu6Al5", "space_group": "Cmmm", "property": "plasma frequency and Fermi velocity", "method": {"name": "r²SCAN", "program": "The DFT code and BoltzTraP2 26.3.1", "known_error": "In our tests on 28 metals, its plasma frequencies missed the measured ones by 13% in the median and were mostly too high, most of all in the magnets Fe and FeSn, at 1.7 and 2.6 times the measured."}, "notes": ["BoltzTraP2 interpolated the bands from 10224 irreducible k-points. The sums over the Fermi surface are at 300 K, without spin–orbit coupling. The plasma frequency is Drude's, unscreened. All electrons are taken to have one mean free path λ, which isn't calculated. Correlations that make electrons heavier are left out.", "These are the figures of the magnetic order that is given, and can change much with that order.", "The remaining notes are on the crystal's structure and ground state.", "r²SCAN can give a metal moments that are too large, or that the real one lacks, and can choose the wrong order."], "caution": "Some of these results are doubtful; see the notes after them.", "values": {"plasma_frequency_eV": 3.91, "rms_fermi_velocity_1e5_m_per_s": 3.38, "resistivity_times_mean_free_path_1e-16_ohm_m2": 12.4, "lowest_plasma_frequency_eV": 3.55, "highest_plasma_frequency_eV": 4.42, "resistivity_times_mean_free_path_along_best_axis_1e-16_ohm_m2": 9.79, "resistivity_times_mean_free_path_along_worst_axis_1e-16_ohm_m2": 15.1}, "structure": {"cell": {"a": 4.211, "b": 12.643, "c": 5.963}, "sites": [["Mn", "2a", 0, 0, 0], ["Ru", "4l", 0, 0.5, 0.248], ["Ru", "8n", 0, 0.166, 0.2502], ["Al", "2d", 0, 0, 0.5], ["Al", "4i", 0, 0.3336, 0], ["Al", "4j", 0, 0.3347, 0.5]], "relaxed_in": "r²SCAN", "starting_structure": "a calculated one from the Alexandria database"}, "ground_state": {"method": "r²SCAN", "program": "dft", "energy_above_hull_meV_per_atom": 3, "magnetic_order": "antiferromagnetic"}, "notes_on_the_results": {"notes": ["The plasma frequency is 4.42 eV along c, 3.70 along b and 3.55 along a, with a root mean square of 3.91. On their own k-mesh, these sums have 0.68 states per eV and atom at the Fermi level.", "The resistivity times λ is 9.79 × 10⁻¹⁶ Ω m² along c, 13.5 along b and 15.1 along a, with a harmonic mean of 12.4.", "These figures aren't quite converged: between the two densest k-meshes that were used, the lowest, the middle and the highest plasma frequency differ by 0.14, 0.16 and 0.09 eV, and their root mean square by 3%."]}, "run_times": {"this_property": ["r²SCAN single point with band energies, 56 runs (24 atoms, 280 k-points, spin-polarised): from 67 s (bands at 250 k-points) to 2.6 min (bands at 320 k-points) on 16 vCPUs, summing to 82 min.", "BoltzTraP2, band interpolation and Boltzmann transport, 4 runs (24 atoms): from 5 s (28 bands, 77 irreducible k-points) to 19 s (30 bands, 1,328 irreducible k-points) on 4 vCPUs (AMD EPYC), summing to 40 s.", "BoltzTraP2, band interpolation and Boltzmann transport, 2 runs (24 atoms, 30 bands): 53 s (3,707 irreducible k-points) and 6.0 min (10,224 irreducible k-points) on 32 vCPUs (AMD EPYC).", "Together these used 26 vCPU-hours."]}}